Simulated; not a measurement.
{"series": "Films of LuAlSi (space group Cmcm) with diffuse faces", "what_changes": "the face and the current's direction", "about": "These values are gathered from the members' own records, and the series may have further members that aren't given here. A pair of members is compared in the methods that have both. The methods disagree on it if two put it in opposite orders, each by more than any stated margin, and it's otherwise too close to tell if one is within that margin. Signs are counted likewise. A percentage is null where the mean size is within the margin. Agreement between methods doesn't show that they're right.", "quantities": [{"quantity": "the resistivity at 10 nm and 295 K, in µΩ cm", "methods_and_checks": ["Plane-wave PAW DFT, on perfect crystals, each at its functional's own 0 K lattice. Each film or square line is a flawless single crystal at 295 K, with the bulk's bands, and with walls that are assumed to scatter every electron diffusely. Grain boundaries, liners, surface states and confinement are left out, so the narrowest widths only show that model's limit. It's solved in the relaxation-time approximation, in which each state takes the transport time of the nearest patch of the Fermi surface in the bulk's full Boltzmann solution for scattering by phonons. A mean is over 192 evenly spread orientations, as for long grains in series. This model passed its lab check on elemental metals' films. With diffuse faces the main method differed from 16 measured rises in resistivity of thin single-crystal films, of 6 elemental metals and nearly all from one laboratory, by 39% on average (12 too low), where our limit for passing is 50%, and gave about half of the one magnet's. It differed from 12 less certain values by a factor of 1.5 on average. An earlier study of this model missed a stricter limit on more films. Lines are unchecked. No compound has a firm check. The indices count a conventional cell whose a, b and c are 3.94, 9.99 and 5.58 Å."], "members": [{"member": "(001), with the current along [100]", "r²SCAN": 15.7, "PBEsol": 16.7, "RPBE": 17.1, "r²SCAN with spin–orbit coupling": 15.9}, {"member": "(001), with the current at right angles to [100]", "r²SCAN": 37.9, "PBEsol": 37.4, "RPBE": 39.8, "r²SCAN with spin–orbit coupling": 38.3}, {"member": "(100), with the current along [001]", "r²SCAN": 28.2, "PBEsol": 29.4, "RPBE": 31.3, "r²SCAN with spin–orbit coupling": 28.6}, {"member": "(100), with the current at right angles to [001]", "r²SCAN": 47.9, "PBEsol": 46.9, "RPBE": 50.0, "r²SCAN with spin–orbit coupling": 48.4}, {"member": "(010), with the current along [100]", "r²SCAN": 14.2, "PBEsol": 15.1, "RPBE": 15.4, "r²SCAN with spin–orbit coupling": 14.4}, {"member": "(010), with the current at right angles to [100]", "r²SCAN": 17.6, "PBEsol": 18.9, "RPBE": 19.8, "r²SCAN with spin–orbit coupling": 17.8}, {"member": "(110), with the current along [1-10]", "r²SCAN": 42.4, "PBEsol": 41.4, "RPBE": 44.3, "r²SCAN with spin–orbit coupling": 42.9}, {"member": "(110), with the current at right angles to [1-10]", "r²SCAN": 27.6, "PBEsol": 28.7, "RPBE": 30.6, "r²SCAN with spin–orbit coupling": 28.1}, {"member": "(101), with the current along [10-1]", "r²SCAN": 20.1, "PBEsol": 21.2, "RPBE": 22.3, "r²SCAN with spin–orbit coupling": 20.4}, {"member": "(101), with the current at right angles to [10-1]", "r²SCAN": 46.1, "PBEsol": 44.9, "RPBE": 47.7, "r²SCAN with spin–orbit coupling": 46.6}, {"member": "(011), with the current along [100]", "r²SCAN": 16.0, "PBEsol": 16.9, "RPBE": 17.3, "r²SCAN with spin–orbit coupling": 16.2}, {"member": "(011), with the current at right angles to [100]", "r²SCAN": 37.6, "PBEsol": 37.7, "RPBE": 39.9, "r²SCAN with spin–orbit coupling": 38.1}, {"member": "(111), with the current along [1-10]", "r²SCAN": 40.6, "PBEsol": 39.7, "RPBE": 42.4, "r²SCAN with spin–orbit coupling": 41.1}, {"member": "(111), with the current at right angles to [1-10]", "r²SCAN": 21.6, "PBEsol": 22.7, "RPBE": 23.9, "r²SCAN with spin–orbit coupling": 21.9}], "agreement": {"margin": 0.3, "all methods": {"on_each_member's_sign": {"agree": 14, "disagree": 0}, "on_each_pair's_order": {"agree": 89, "disagree": 0, "too_close_to_tell": 2}}, "PBEsol against r²SCAN": {"on_each_member's_sign": {"agree": 14, "disagree": 0}, "on_each_pair's_order": {"agree": 89, "disagree": 0, "too_close_to_tell": 2}, "mean_difference": 0.293, "mean_absolute_difference_as_percent_of_the_mean_size": 3.2, "mean_absolute_difference_in_changes_between_members_as_percent_of_their_mean_size": 7.7}, "RPBE against r²SCAN": {"on_each_member's_sign": {"agree": 14, "disagree": 0}, "on_each_pair's_order": {"agree": 89, "disagree": 0, "too_close_to_tell": 2}, "mean_difference": 2.02, "mean_absolute_difference_as_percent_of_the_mean_size": 6.8, "mean_absolute_difference_in_changes_between_members_as_percent_of_their_mean_size": 4.5}, "r²SCAN with spin–orbit coupling against r²SCAN": {"on_each_member's_sign": {"agree": 14, "disagree": 0}, "on_each_pair's_order": {"agree": 89, "disagree": 0, "too_close_to_tell": 2}, "mean_difference": 0.371, "mean_absolute_difference_as_percent_of_the_mean_size": 1.3, "mean_absolute_difference_in_changes_between_members_as_percent_of_their_mean_size": 1.0}}}]}